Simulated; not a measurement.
{"formula": "CuMnFeTe4", "space_group": "P4_122", "property": "electric field gradients and quadrupole couplings", "method": {"name": "r²SCAN", "program": "dft", "known_error": "In our tests on 74 crystals, none a known magnet or with a U, 83 quadrupole couplings lay typically 10% from the measured ones, but small ones can be far off, and in four salts with nearly degenerate d orbitals Fe's Mössbauer splittings were mostly 1.6 to 3 times too large."}, "notes": ["Spin–orbit coupling is left out, which can move the gradients at and beside Te. In our tests it moved some heavy elements' by next to nothing, and Bi's in Bi₂Se₃ by over half.", "The gradients are those of the magnetic state, whose order, uneven filling of the orbitals or slight distortion can give a site a gradient or an asymmetry that the structure's symmetry forbids.", "The remaining notes are on the crystal's structure and ground state.", "r²SCAN can give a metal moments that are too large, or that the real one lacks, and can choose the wrong order."], "caution": "Some of these results are doubtful; see the notes after them.", "values": {"sites": null}, "structure": {"cell": {"a": 7.904, "c": 11.179}, "sites": [["Cu", "4c", 0.2531, 0.2531, 0.375], ["Mn", "4a", 0, 0.2503, 0], ["Fe", "4b", 0.5, 0.2511, 0], ["Te", "8d", 0.0128, 0.255, 0.7535], ["Te", "8d", 0.255, 0.4879, 0.9908]], "relaxed_in": "r²SCAN", "starting_structure": "a calculated one from the Open Quantum Materials Database"}, "ground_state": {"method": "r²SCAN", "program": "dft", "energy_above_hull_meV_per_atom": 54, "magnetic_order": "ferromagnetic"}, "notes_on_the_results": {"notes": ["The gradients are for atoms at rest. Vzz is the tensor's principal value of largest size, in 10²¹ V/m², and η its asymmetry. C_Q is the size of eQVzz/h, for ⁶³Cu, which has spin 3/2 and Q = −220 mb (Stone, IAEA, INDC(NDS)-0833, 2021). A site's number counts its element's sites in the structure's order. None is given as a value, since a gradient at Cu didn't settle.", "The gradient at Cu didn't settle, since its Vzz of about −0.10 changes by 0.06 on a coarser mesh of k-points.", "Vzz at other sites: Mn +0.29, Fe −12.5, Te1 +3.26, Te2 −3.38.", "At another element's site that isn't called unsure, a coarser mesh of k-points may change the gradient by up to a quarter, or by 0.04 × 10²¹ V/m² where it is small."]}, "run_times": {"this_property": ["r²SCAN single point with electric field gradients, 2 runs (28 atoms, spin-polarised): 5.3 min (150 k-points) and 12 min (72 k-points) on 16 vCPUs (Intel Xeon)."]}}